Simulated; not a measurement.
{"formula": "PbTe", "space_group": "Fm-3m", "property": "the elastic constants, and the bulk, shear and Young's moduli", "method": {"name": "small strains, starting from the crystal as relaxed in vdW-DF2", "program": "VASP 6.6.1", "run_in": "vdW-DF2", "as_run": ["VASP strained the relaxed crystal, in vdW-DF2."], "in_general": "The cell is strained slightly along each independent direction, its atoms are relaxed, and the elastic constants are read from the stresses, in the ground state's own method and magnetic order. The moduli are Hill's means for a dense polycrystal at 0 K. They say how a perfect crystal gives at first, and nothing of when it yields or breaks. Our DFT code, VASP or ABINIT gives the forces and stresses, and our own scripts fit the constants to them. Outside our DFT code they also relax the atoms, and they correct VASP's stress for its cutoff."}, "notes": ["VASP strained the relaxed crystal, in vdW-DF2."], "values": {"bulk_modulus_in_GPa": 33, "shear_modulus_in_GPa": 20, "Young's_modulus_in_GPa": 50}, "structure": {"cell": {"a": 6.794}, "sites": [["Pb", "4a", 0, 0, 0], ["Te", "4b", 0.5, 0.5, 0.5]], "relaxed_in": "vdW-DF2", "starting_structure": "a measured one from the Crystallography Open Database"}, "notes_on_the_results": {"notes": ["Elastic constants in GPa (atoms relaxed under strains of about 1%): C₁₁ = 84.0, C₁₂ = 6.9, C₄₄ = 12.7.", "A polycrystal, by Hill's mean: bulk modulus 32.6 GPa, shear modulus 20.2 GPa, Young's modulus 50.2 GPa, Poisson's ratio 0.24."]}, "run_times": {"this_calculation": ["The learned potential PET-OMat, finite-difference Hessian to precondition DFT's relaxation, 2 runs (2 atoms): 1 s each on 4 vCPUs (AMD EPYC).", "VASP, vdW-DF2 relaxation in a fixed cell for the elastic constants, 2 runs (2 atoms, 9×9×9 k-mesh, 1 step): 34 to 39 s each on 16 vCPUs.", "Together these used 20 vCPU-minutes."]}}